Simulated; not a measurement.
{"film": "amorphous In–Zn oxide (In:Zn = 1:1)", "defect": "one added H", "series": "Added H atoms in amorphous In–Zn oxide (In:Zn = 1:1), from site to site", "method": "Plane-wave PAW DFT in our DFT code, at the one k-point (¼, ¼, ¼) and at the film's own fixed lattice. r²SCAN found the structures, with the middle of a smooth cutoff at 330 eV in the searches and then at 540 eV. HSE06, DD-PBE0 and HISS are single points at those structures, at 510 eV. DD-PBE0 has 1/ε∞ = 0.248 of exact exchange, by the film's calculated ε∞, and HISS is a double range-separated hybrid. An even number of electrons was relaxed without spin, and then tested for a lower magnetic state in r²SCAN, but in the hybrids only at saddles with a narrow gap. \"HSE06, relaxed\" is no single point, but has each structure converged again in HSE06. At each charge DFT relaxed starting structures about the site, and for a full shell that stayed there a learned potential proposed more. The lowest form at the site was taken, which needn't be the lowest in the cell. Where hops were searched, it then settled, step by step, into any lower minimum that it reaches with its electrons kept, either over less than 0.2 eV or, if that minimum is no hop away, by a way no higher than its lowest hop. Values are for the settled form unless they say otherwise. H was searched throughout one sphere, of radius 3.5 Å about an O, so its forms lie at different places. At +1 it's a hydroxyl. At −1 it was searched as H⁻ on metal, and separately as a hydroxyl beside two electrons that metals trap within 4.2 Å of the H, and a level takes the lower of those in each method unless it says otherwise. That second search mostly began by drawing two metals together as the O between them made way. It had no learned potential, hops or settling, so how fast its form arises is unknown, and charge 0 wasn't started from it. A hop moves an O or H by over 1.5 Å to another site, or changes what an H is bonded to. It keeps any trapped electrons at every minimum and saddle on its way, and in r²SCAN has a barrier back of at least 0.15 eV. Its barrier is r²SCAN's highest saddle over the start, with no zero-point energy or correction for images. Where it has several, those within 0.1 eV of that one were tested too, and some lower ones, as where its prefactor is large. Its rate adds the waiting time over any of them that lengthens the wait by a quarter or more in some method. An untested one may still be the slowest. A rate is along that one way, and counts no time in any minimum but the start. A hop's end may fall further. A single hop may be undone, so these aren't the activation energies of diffusion. Climbing-image nudged elastic bands (NEBs) ran towards the likeliest neighbouring minima. A saddle was sought at each hump, and any that converged was relaxed down both sides, until saddles, or NEBs with no hump, joined the two ends, or a few rounds had run. The lowest hops found are given, with each sort of end in turn. Rates are from harmonic transition-state theory with quantum modes and no thermal expansion, times Skodje and Truhlar's tunnelling factor for a parabolic barrier. A prefactor is one saddle's rate divided by exp(−barrier/kT), so it includes the zero-point energy, which the barrier leaves out. Every method's rate has r²SCAN's prefactor, in which any other mode within 15 cm⁻¹ of zero counts as 15. The modes are the whole cell's, at the lower cutoff. Structures and charges are r²SCAN's. In, Ga and Zn count as bonded to O within 2.65, 2.35 and 2.5 Å, and to H within 2.45, 2.2 and 2.25. A bond to O is broken or made if it passes that by 0.15 Å on both sides. Coordinates are in Å from the O, the vacant site, the H or the middle of two H.", "film's_making": "The film is modelled by 7 cubic, periodic and stoichiometric cells of 162 atoms, with no surface and no hydrogen of their own. A learned potential cooled each from a melt, at 10 K/ps from 1,900 to 700 K, at no pressure. 5 more of this film's cells were dropped for beginning to crystallise. r²SCAN relaxed the cells to zero pressure, though a cube keeps a shear stress of about 1 GPa, and aged them: it put a vacancy (neutral, and +2) or a proton at each O, or a hydride beside each metal atom, relaxed, undid that and relaxed again, and kept any form that was over 0.04 eV lower with no O–O or metal–metal bond. A wider search can still find lower ones. A sputtered or ALD film isn't made so, and its structure may differ.", "known_errors": "At 34 sites r²SCAN's search was repeated with twice the effort and another seed. Of their 50 lowest barriers, 37 stayed within 0.05 eV. The rest moved by a median of 24%, and three several-fold, mostly as the defect began in another form. At the full cutoff and with opposite finite differences, 12 hops' r²SCAN prefactors moved by 0.08 of a decade (root mean square; 20%), but the harmonic approximation itself wasn't tested. Converged again in cells eight times as large, in r²SCAN at the lower cutoff, 61 barriers moved by 0.10 eV (root mean square; 12% of their mean), and most where the defect rearranges the film widely. Nine more had saddles whose filled level lay over r²SCAN's conduction edge or within 0.3 eV of it, and at least four of those ionised. Even with their electrons kept at the defect, the nine fell by 25% on average (17% in HSE06 at those structures), and two by over 75%. At the same structures, 31 r²SCAN barriers differed in VASP by 0.05 eV (root mean square; 6%). Against the RPA at the same structures, 36 barriers of defects with H were on average 12% lower in r²SCAN, and 7 to 8% in HSE06 and DD-PBE0, while HISS's scattered by 12%. For 24 of bare vacancies, the root mean square difference was 5% in HSE06 and DD-PBE0, 10% in r²SCAN and 14% in HISS. ", "lab_check": "We found no measurement of single hops in a film, or of H⁻'s, so only H⁺'s long-range diffusion was tested. For H⁺ in crystalline In₂O₃, HSE06's diffusivity at 450 °C was 6 times the measured one, within our bar of 30 times, but its activation energy was 44% (0.21 eV) too high, which misses our bar of 25%. In amorphous InGaZnO₄, HSE06's diffusivity (a geometric mean of eight cells) was off from four measured ones by a factor of 12 (from the logarithms' root mean square), within the bar of 30, being about 12 times too low at 100 °C and 19 times too high at 400. Its activation energy was 54% (0.44 eV) over the slope through those four, which misses the bar of 25%, and the other methods' were 46 to 68% over. The search was widened after the first comparison, in which HSE06 had a factor of 14 and 61%. The four are from one study, by way of a later paper's figure, of films rich in H whose ratio we took to be 1:1:1, and don't lie on one line: deuterium's slope up to 200 °C is 0.89 eV, and H's from 300 °C is 1.29. In crystalline ZnO, where we set no bar as measured slopes disagree, HSE06's diffusivity at 300 °C was about 85 times two measured ones, which traps may lower. Models of films' anneals and transistors' drift that were built on like calculations have missed their tests against measurements.", "cell": {"atoms": "In36 Zn36 O90", "side_Å": 12.79, "film's_density_g/cm³": 6.32}, "site": "cell 5, site 105, an O that was chosen at random, apart from its cell's others", "charges": [{"charge": "+1", "start": {"hydrogen_is": "a hydroxyl", "hydrogen": [{"nearest_O_Å": 1.004, "next_O_Å": 1.69, "between_those_O_Å": 2.68, "nearest_O's_metals": "Zn at 1.98 Å (4 O), In at 2.15 Å (5 O), Zn at 2.20 Å (4 O)", "Bader_charge_e": 0.63}]}, "search": "27 relaxations at neighbouring places, 57 NEBs and 64 saddles", "hops": [{"hop": "the proton moves to another O", "saddles_on_the_way": 2, "H_moves_Å": [1.97], "film's_change": {"furthest_move": "O by 0.88 Å", "move_over_0.5_Å": "3 O and 1 In", "bonds_broken": "2 In–O and 1 Zn–O", "bonds_made": "1 In–O"}, "saddle": {"its_unstable_mode_moves_most": "H", "hydrogen": [{"nearest_O_Å": 1.154, "next_O_Å": 1.34, "between_those_O_Å": 2.48, "nearest_O's_metals": "Zn at 1.98 Å (4 O), In at 2.10 Å (4 O), Zn at 2.12 Å (4 O)", "Bader_charge_e": 0.62}], "atoms_within_3.5_Å_of_the_moving_H_xyz": "H 0.00 0.00 0.00; O -1.14 0.03 -0.19; O 1.28 0.26 0.29; Zn -0.62 2.07 0.10; Zn 1.95 -1.09 -0.94; O -0.34 1.65 2.00; In -1.93 -1.12 1.38; O 0.58 -2.33 -1.28; In 1.56 0.77 2.38; Zn 2.29 1.65 -0.88; Zn -2.53 -0.45 -1.51; O 0.80 2.81 -1.20; O -0.54 -2.59 1.78; Zn 0.41 -3.31 0.32", "imaginary_wavenumber_cm⁻¹": 792}, "end": {"hydrogen_is": "a hydroxyl", "hydrogen": [{"nearest_O_Å": 0.98, "next_O_Å": 1.97, "between_those_O_Å": 2.93, "nearest_O's_metals": "Zn at 2.01 Å (4 O), Zn at 2.15 Å (4 O), In at 2.23 Å (6 O)", "Bader_charge_e": 0.59}]}, "end_over_the_start_eV": {"r²SCAN": 0.28, "HSE06": 0.27, "DD-PBE0": 0.27, "HISS": 0.22, "HSE06, relaxed": 0.28}, "barrier_eV": {"r²SCAN": 0.72, "HSE06": 0.72, "DD-PBE0": 0.72, "HISS": 0.72, "HSE06, relaxed": 0.73}, "barrier's_range_across_methods": {"eV": 0.01, "percent_of_their_mean": 2}, "zero-point_change_eV": -0.1, "rates": {"100 °C": {"prefactor_THz": 150.0, "log10_of_the_rate_per_second": {"r²SCAN": 4.5, "HSE06": 4.4, "DD-PBE0": 4.4, "HISS": 4.5, "HSE06, relaxed": 4.3}, "range_in_decades": 0.2, "H's_rate_over_D's": 3.8}, "250 °C": {"prefactor_THz": 53.0, "log10_of_the_rate_per_second": {"r²SCAN": 6.8, "HSE06": 6.8, "DD-PBE0": 6.8, "HISS": 6.8, "HSE06, relaxed": 6.7}, "range_in_decades": 0.1, "H's_rate_over_D's": 2.5}, "400 °C": {"prefactor_THz": 32.0, "log10_of_the_rate_per_second": {"r²SCAN": 8.1, "HSE06": 8.1, "DD-PBE0": 8.1, "HISS": 8.2, "HSE06, relaxed": 8.0}, "range_in_decades": 0.1, "H's_rate_over_D's": 2.1}}}, {"hop": "the proton moves to another O", "saddles_on_the_way": 3, "H_moves_Å": [2.69], "film's_change": {"furthest_move": "O by 0.90 Å", "move_over_0.5_Å": "1 O", "bonds_broken": "2 In–O", "bonds_made": "1 In–O"}, "saddle": {"its_unstable_mode_moves_most": "H", "hydrogen": [{"nearest_O_Å": 1.151, "next_O_Å": 1.28, "between_those_O_Å": 2.41, "nearest_O's_metals": "Zn at 1.96 Å (4 O), In at 2.06 Å (4 O), Zn at 2.44 Å (4 O)", "Bader_charge_e": 0.61}], "atoms_within_3.5_Å_of_the_moving_H_xyz": "H 0.00 0.00 0.00; O -0.49 -0.54 -0.89; O 0.48 0.81 0.86; Zn 0.31 1.76 -0.88; In -1.25 -1.83 0.53; O -1.55 -0.80 2.24; In -0.69 1.02 2.71; In 2.50 0.37 1.58; Zn -1.83 -0.91 -2.28; O 3.08 -0.03 -0.37; O 0.26 -3.17 0.96; O -1.22 2.83 -1.28; Zn 2.72 -1.45 -1.61", "imaginary_wavenumber_cm⁻¹": 536}, "end": {"hydrogen_is": "a hydroxyl", "hydrogen": [{"nearest_O_Å": 0.971, "next_O_Å": 1.9, "between_those_O_Å": 2.67, "nearest_O's_metals": "In at 2.19 Å (6 O), In at 2.22 Å (5 O), Zn at 2.26 Å (4 O)", "Bader_charge_e": 0.57}]}, "end_over_the_start_eV": {"r²SCAN": 0.47, "HSE06": 0.42, "DD-PBE0": 0.42, "HISS": 0.33, "HSE06, relaxed": 0.43}, "barrier_eV": {"r²SCAN": 0.99, "HSE06": 0.9, "DD-PBE0": 0.9, "HISS": 0.83, "HSE06, relaxed": 0.8}, "barrier's_range_across_methods": {"eV": 0.18, "percent_of_their_mean": 21}, "zero-point_change_eV": -0.09, "other_saddles_that_slow_it": [{"over_r²SCAN's_highest_eV": {"r²SCAN": -0.2, "HSE06": -0.24, "DD-PBE0": -0.25, "HISS": -0.4}, "imaginary_wavenumber_cm⁻¹": 239, "zero-point_change_eV": 0.03, "prefactor_THz": {"100 °C": 4.1, "250 °C": 5.8, "400 °C": 7.1}}], "rates": {"100 °C": {"prefactor_THz": 350.0, "log10_of_the_rate_per_second": {"r²SCAN": 1.2, "HSE06": 2.4, "DD-PBE0": 2.3, "HISS": 3.3, "HSE06, relaxed": 3.7}, "range_in_decades": 2.5, "H's_rate_over_D's": 3.0}, "250 °C": {"prefactor_THz": 150.0, "log10_of_the_rate_per_second": {"r²SCAN": 4.6, "HSE06": 5.5, "DD-PBE0": 5.4, "HISS": 6.2, "HSE06, relaxed": 6.4}, "range_in_decades": 1.8, "H's_rate_over_D's": 2.0}, "400 °C": {"prefactor_THz": 98.0, "log10_of_the_rate_per_second": {"r²SCAN": 6.4, "HSE06": 7.2, "DD-PBE0": 7.2, "HISS": 7.8, "HSE06, relaxed": 7.9}, "range_in_decades": 1.4, "H's_rate_over_D's": 1.7}}, "notes": ["Its rates, and H's over D's (in r²SCAN), count the other saddle given too, while the barrier and the prefactor beside them are those of r²SCAN's highest alone. A height over it is from single points at both saddles, as the search left them, with spin tested only at a narrow gap. Relaxed HSE06 takes HSE06's."]}, {"hop": "the proton moves to another O", "saddles_on_the_way": 4, "H_moves_Å": [4.03], "film's_change": {"furthest_move": "O by 0.58 Å", "move_over_0.5_Å": "1 O", "bonds_broken": "1 Zn–O", "bonds_made": "1 Zn–O"}, "saddle": {"its_unstable_mode_moves_most": "H", "hydrogen": [{"nearest_O_Å": 1.226, "next_O_Å": 1.24, "between_those_O_Å": 2.41, "nearest_O's_metals": "Zn at 1.92 Å (4 O), In at 2.06 Å (5 O), Zn at 2.13 Å (4 O)", "Bader_charge_e": 0.6}], "atoms_within_3.5_Å_of_the_moving_H_xyz": "H 0.00 0.00 0.00; O 0.44 -1.13 -0.21; O 0.02 1.24 -0.02; Zn 1.93 0.35 0.11; Zn -1.50 1.28 -1.31; Zn -0.70 -1.82 -1.61; O 1.84 -0.35 1.92; O -0.90 -0.18 -2.55; In 0.40 -2.43 1.37; O -2.48 -1.95 -0.54; In 0.06 3.04 1.13; O -3.17 1.04 -0.28; O 2.97 1.31 -1.23; Zn -3.35 -0.70 0.63", "imaginary_wavenumber_cm⁻¹": 1049}, "end": {"hydrogen_is": "a hydroxyl", "hydrogen": [{"nearest_O_Å": 0.968, "next_O_Å": 2.62, "between_those_O_Å": 3.09, "nearest_O's_metals": "Zn at 2.06 Å (5 O), In at 2.20 Å (5 O), Zn at 2.32 Å (5 O)", "Bader_charge_e": 0.55}]}, "end_over_the_start_eV": {"r²SCAN": 0.38, "HSE06": 0.39, "DD-PBE0": 0.39, "HISS": 0.36, "HSE06, relaxed": 0.38}, "barrier_eV": {"r²SCAN": 1.0, "HSE06": 0.98, "DD-PBE0": 0.99, "HISS": 0.98, "HSE06, relaxed": 0.97}, "barrier's_range_across_methods": {"eV": 0.03, "percent_of_their_mean": 3}, "zero-point_change_eV": -0.11, "other_saddles_that_slow_it": [{"over_r²SCAN's_highest_eV": {"r²SCAN": -0.11, "HSE06": -0.19, "DD-PBE0": -0.2, "HISS": -0.38}, "imaginary_wavenumber_cm⁻¹": 73, "zero-point_change_eV": 0.05, "prefactor_THz": {"100 °C": 1.9, "250 °C": 2.9, "400 °C": 3.6}}, {"over_r²SCAN's_highest_eV": {"r²SCAN": -0.21, "HSE06": -0.33, "DD-PBE0": -0.33, "HISS": -0.56}, "imaginary_wavenumber_cm⁻¹": 239, "zero-point_change_eV": 0.03, "prefactor_THz": {"100 °C": 4.1, "250 °C": 5.8, "400 °C": 7.1}}], "rates": {"100 °C": {"prefactor_THz": 930.0, "log10_of_the_rate_per_second": {"r²SCAN": 0.2, "HSE06": 1.3, "DD-PBE0": 1.3, "HISS": 1.7, "HSE06, relaxed": 1.5}, "range_in_decades": 1.5, "H's_rate_over_D's": 1.1}, "250 °C": {"prefactor_THz": 280.0, "log10_of_the_rate_per_second": {"r²SCAN": 3.8, "HSE06": 4.6, "DD-PBE0": 4.6, "HISS": 5.0, "HSE06, relaxed": 4.7}, "range_in_decades": 1.1, "H's_rate_over_D's": 1.1}, "400 °C": {"prefactor_THz": 160.0, "log10_of_the_rate_per_second": {"r²SCAN": 5.8, "HSE06": 6.4, "DD-PBE0": 6.4, "HISS": 6.8, "HSE06, relaxed": 6.5}, "range_in_decades": 1.0, "H's_rate_over_D's": 1.1}}, "notes": ["Its rates, and H's over D's (in r²SCAN), count the other saddles given too, while the barrier and the prefactor beside them are those of r²SCAN's highest alone. A height over it is from single points at both saddles, as the search left them, with spin tested only at a narrow gap. Relaxed HSE06 takes HSE06's."]}], "notes": ["It also shifts to and from a neighbouring place, over less than 0.2 eV and with too low a barrier back to count as a hop."]}, {"charge": "−1", "start": {"hydrogen_is": "H on metal", "hydrogen": [{"nearest_O_Å": 2.449, "its_metals": "Zn at 1.64 Å (3 O), Zn at 1.65 Å (3 O)", "Bader_charge_e": -0.39}]}, "search": "22 relaxations at neighbouring places, 16 NEBs and 19 saddles", "ionising": "It can give electrons to the conduction band, as it becomes a hydroxyl. In r²SCAN the lowest such way found has its top 1.01 eV over the start. That is only an upper bound, and has no rate, since the band lies well over its true edge at this k-point.", "hops": [{"hop": "H moves among the metals", "saddles_on_the_way": 1, "H_moves_Å": [2.16], "film's_change": {"furthest_move": "O by 0.98 Å", "move_over_0.5_Å": "3 O, 4 Zn and 2 In", "bonds_broken": "2 Zn–O", "bonds_made": "1 In–O and 2 Zn–O"}, "saddle": {"its_unstable_mode_moves_most": "Zn", "hydrogen": [{"nearest_O_Å": 2.54, "its_metals": "Zn at 1.76 Å (3 O), Zn at 2.00 Å (3 O), In at 2.28 Å (6 O)", "Bader_charge_e": -0.45}], "atoms_within_3.5_Å_of_the_moving_H_xyz": "H 0.00 0.00 0.00; Zn -0.89 -1.50 0.23; Zn -1.45 1.15 0.76; In 1.85 -1.24 -0.51; O 1.90 -0.66 1.55; O -2.51 -0.41 0.34; O 0.01 -2.28 -1.39; O -0.43 1.78 2.24; O -1.33 0.31 -2.69; O 2.27 0.16 -2.00; O -0.67 -2.70 1.72; O 0.80 2.60 -2.16", "imaginary_wavenumber_cm⁻¹": 94}, "end": {"hydrogen_is": "H on metal", "hydrogen": [{"nearest_O_Å": 2.587, "its_metals": "Zn at 1.73 Å (3 O), In at 1.89 Å (6 O)", "Bader_charge_e": -0.42}]}, "end_over_the_start_eV": {"r²SCAN": 0.13, "HSE06": 0.02, "DD-PBE0": 0.03, "HISS": -0.18, "HSE06, relaxed": 0.03}, "barrier_eV": {"r²SCAN": 0.35, "HSE06": 0.26, "DD-PBE0": 0.27, "HISS": 0.09, "HSE06, relaxed": 0.28}, "barrier's_range_across_methods": {"eV": 0.26, "percent_of_their_mean": 103}, "zero-point_change_eV": 0.02, "rates": {"100 °C": {"prefactor_THz": 0.44, "log10_of_the_rate_per_second": {"r²SCAN": 6.9, "HSE06": 8.1, "DD-PBE0": 8.0, "HISS": 10.4, "HSE06, relaxed": 7.9}, "range_in_decades": 3.5, "H's_rate_over_D's": 1.4}, "250 °C": {"prefactor_THz": 0.41, "log10_of_the_rate_per_second": {"r²SCAN": 8.2, "HSE06": 9.1, "DD-PBE0": 9.1, "HISS": 10.7, "HSE06, relaxed": 9.0}, "range_in_decades": 2.5, "H's_rate_over_D's": 1.3}, "400 °C": {"prefactor_THz": 0.39, "log10_of_the_rate_per_second": {"r²SCAN": 8.9, "HSE06": 9.6, "DD-PBE0": 9.6, "HSE06, relaxed": 9.5}, "range_in_decades": 0.7, "H's_rate_over_D's": 1.2}}, "notes": ["No rate is given where the highest saddle counted, with its zero-point energy, is under 2kT, or where it would pass kT/h, as the theory then fails."]}, {"hop": "H moves among the metals", "saddles_on_the_way": 1, "at_the_highest": "a rearrangement on the way", "H_moves_Å": [1.86], "film's_change": {"furthest_move": "O by 1.08 Å", "move_over_0.5_Å": "5 O, 3 Zn and 2 In", "bonds_broken": "3 Zn–O", "bonds_made": "2 In–O and 2 Zn–O"}, "saddle": {"its_unstable_mode_moves_most": "Zn", "hydrogen": [{"nearest_O_Å": 2.571, "its_metals": "Zn at 1.86 Å (3 O), Zn at 1.98 Å (4 O), Zn at 2.05 Å (3 O)", "Bader_charge_e": -0.47}], "atoms_within_3.5_Å_of_the_moving_H_xyz": "H 0.00 0.00 0.00; Zn -0.95 0.67 -1.45; Zn -0.37 1.06 1.63; Zn 1.52 -1.19 0.69; O 1.11 2.25 0.57; O -1.98 -0.22 1.73; O 2.78 -0.30 -0.59; O -2.74 0.57 -0.72; Zn -2.67 -1.12 0.19; O 0.15 0.17 -2.95; O 0.72 -2.86 0.45; Zn 2.71 1.24 0.65; O 2.30 -0.17 2.13; O -0.96 2.65 -1.72; O -1.69 2.62 1.41; In 2.30 -0.23 -2.61", "imaginary_wavenumber_cm⁻¹": 70}, "end": {"hydrogen_is": "H on metal", "hydrogen": [{"nearest_O_Å": 2.579, "its_metals": "Zn at 1.68 Å (3 O), Zn at 1.74 Å (4 O)", "Bader_charge_e": -0.45}]}, "end_over_the_start_eV": {"r²SCAN": 0.34, "HSE06": 0.28, "DD-PBE0": 0.29, "HISS": 0.16, "HSE06, relaxed": 0.28}, "barrier_eV": {"r²SCAN": 0.54, "HSE06": 0.47, "DD-PBE0": 0.48, "HISS": 0.43, "HSE06, relaxed": 0.47}, "barrier's_range_across_methods": {"eV": 0.11, "percent_of_their_mean": 23}, "zero-point_change_eV": -0.01, "rates": {"100 °C": {"prefactor_THz": 0.7, "log10_of_the_rate_per_second": {"r²SCAN": 4.6, "HSE06": 5.6, "DD-PBE0": 5.4, "HISS": 6.0, "HSE06, relaxed": 5.5}, "range_in_decades": 1.5, "H's_rate_over_D's": 1.6}, "250 °C": {"prefactor_THz": 0.53, "log10_of_the_rate_per_second": {"r²SCAN": 6.5, "HSE06": 7.2, "DD-PBE0": 7.1, "HISS": 7.6, "HSE06, relaxed": 7.2}, "range_in_decades": 1.0, "H's_rate_over_D's": 1.3}, "400 °C": {"prefactor_THz": 0.46, "log10_of_the_rate_per_second": {"r²SCAN": 7.6, "HSE06": 8.2, "DD-PBE0": 8.1, "HISS": 8.4, "HSE06, relaxed": 8.1}, "range_in_decades": 0.8, "H's_rate_over_D's": 1.2}}}]}], "note_on_the_runs": "A run of rough relaxations has up to four, with the time of all and the steps of the longest.", "run_times": ["rough r²SCAN relaxations of a search, in our DFT code, 14 runs (163 atoms): 109 to 770 s each on 8 vCPUs (AMD EPYC, Intel Xeon).", "rough r²SCAN bands, with their saddles and descents, in our DFT code, 73 runs (163 atoms): 86 to 2,227 s each on 8 vCPUs (AMD EPYC, Intel Xeon).", "r²SCAN saddle search and single point, in our DFT code, 6 runs (163 atoms): 175 to 387 s each on 8 vCPUs (AMD EPYC).", "single points in HSE06, DD-PBE0, HISS, with the search for lower states, in our DFT code, 10 runs (163 atoms): 35 to 38 s each on one H200.", "HSE06 saddle search and single point, in our DFT code, 5 runs (163 atoms): 27 to 46 s each on one H200.", "r²SCAN relaxation and single point, in our DFT code, 5 runs (163 atoms): 155 to 200 s each on 8 vCPUs (AMD EPYC).", "HSE06 relaxation and single point, in our DFT code, 5 runs (163 atoms): 19 to 28 s each on one H200.", "the whole cell's rough r²SCAN force constants, by finite differences, in our DFT code, 7 runs (163 atoms): 147 to 182 s each on one H200.", "the whole cell's rough r²SCAN force constants, by finite differences, in our DFT code, 2 runs (163 atoms): 197 to 225 s each on one H100.", "single points in r²SCAN, HSE06, DD-PBE0, HISS, with the search for lower states, in our DFT code, 4 runs (163 atoms): 41 to 59 s each on one H100."]}